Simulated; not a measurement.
{"material": "amorphous Si₇₇La₂₃ oxide", "nominal_atomic_percent": {"La": 7.97, "O": 65.34, "Si": 26.69}, "how_its_cells_were_made": "The learned potential PET-MAD-S 1.6 cooled 6 melts of about 100 atoms (starting temperature 3900 to 4200 K) at 86 to 92 K/ps, with its pressure corrected to DFT's, to 45% of their starting temperature, and then to 300 K in a few ps. VASP, in r²SCAN+rVV10 without spin, then relaxed each glass's atoms and volume at 0 K. Springs kept the hot anions from pairing. So fast a quench leaves more disorder than a real glass has, and the composition may really crystallise or unmix.", "cell": "Number 4 of 6. One cell's values scatter about the glass's.", "atoms_in_the_cell": {"La": 8, "O": 66, "Si": 27}, "structure": {"method": "A learned potential's quench, last relaxed in r²SCAN+rVV10 by our DFT code.", "cubic_cell_side_angstrom": 11.42, "positions_angstrom": {"La": [[0.93, 11.1, 8.13], [4.59, 6.67, 5.93], [10.65, 8.33, 2.88], [9.66, 8.27, 8.21], [7.37, 4.26, 5.73], [3.05, 0.39, 11.17], [7.48, 6.09, 2.27], [5.0, 4.59, 11.06]], "O": [[7.29, 2.11, 11.26], [11.21, 5.32, 11.15], [2.93, 3.05, 6.28], [9.44, 6.99, 10.07], [10.5, 10.06, 0.72], [0.56, 2.9, 0.54], [1.91, 2.22, 2.75], [3.8, 3.38, 8.73], [9.7, 1.15, 11.22], [0.49, 6.57, 3.29], [5.23, 0.06, 11.25], [5.12, 4.49, 6.68], [1.19, 3.77, 8.06], [10.13, 1.2, 6.89], [8.59, 4.49, 3.7], [2.51, 7.38, 10.27], [6.52, 1.47, 2.41], [0.56, 11.33, 10.8], [6.67, 3.99, 1.4], [0.2, 9.25, 9.45], [9.65, 10.66, 8.26], [1.95, 1.67, 9.42], [1.7, 4.93, 1.58], [8.79, 2.49, 2.0], [4.4, 5.39, 1.57], [6.25, 6.71, 0.3], [8.4, 8.82, 6.33], [6.67, 9.29, 0.42], [1.86, 9.52, 0.25], [1.98, 10.24, 6.25], [5.31, 1.93, 7.16], [8.49, 1.61, 8.91], [9.39, 2.21, 4.61], [5.5, 8.01, 2.45], [9.51, 6.66, 1.34], [1.0, 9.35, 3.91], [11.0, 3.38, 2.95], [0.03, 7.88, 0.24], [5.81, 0.87, 4.91], [2.16, 4.25, 10.46], [2.42, 7.4, 1.66], [4.23, 8.63, 0.24], [4.63, 6.1, 9.31], [3.25, 10.67, 9.03], [5.85, 10.43, 3.13], [5.07, 10.7, 7.02], [2.49, 6.42, 7.8], [0.33, 2.82, 5.75], [11.28, 0.87, 1.88], [4.06, 8.36, 8.05], [3.73, 2.51, 0.81], [7.75, 11.06, 10.43], [3.71, 9.18, 4.26], [8.4, 7.68, 3.9], [5.79, 9.76, 9.34], [7.14, 6.5, 6.06], [3.06, 5.8, 3.7], [4.04, 0.85, 2.87], [2.27, 7.68, 5.63], [1.36, 5.25, 5.9], [11.4, 7.34, 7.01], [6.07, 8.47, 4.95], [7.5, 0.44, 6.85], [9.33, 3.76, 6.7], [5.62, 5.47, 4.03], [4.2, 3.4, 3.35]], "Si": [[3.48, 2.32, 2.38], [8.89, 0.53, 7.73], [0.28, 9.44, 11.05], [1.45, 3.74, 6.46], [1.36, 6.72, 6.62], [3.44, 7.07, 8.96], [1.02, 4.42, 0.21], [7.64, 7.9, 5.31], [5.22, 9.07, 3.68], [10.81, 0.24, 0.46], [4.37, 5.0, 3.1], [0.48, 2.37, 2.07], [10.16, 2.58, 6.02], [5.65, 8.1, 0.79], [4.5, 9.93, 8.37], [1.86, 6.19, 2.61], [5.57, 0.58, 3.33], [2.16, 9.24, 5.0], [9.44, 3.18, 3.3], [8.3, 1.14, 10.44], [2.21, 3.22, 9.19], [5.92, 0.56, 6.5], [2.7, 8.13, 0.28], [4.29, 3.21, 7.18], [6.3, 10.42, 10.74], [7.27, 2.52, 1.42], [10.32, 6.69, 11.36]]}}, "density": {"method": "The volume that VASP's r²SCAN+rVV10 gave after the learned potential's quench.", "known_error": "It was 4% from the measured density (root mean square) in 45 oxide glasses and dense films.", "g_per_cm3": 3.26}, "thermal_conductivity": {"method": "Calculated by the harmonic theory of Allen and Feldman, in r²SCAN+rVV10 without spin, by our plane-wave PAW DFT code. That relaxed the cell's atoms again at its volume, to 0.003 eV/Å, and found its force constants by perturbation theory, at 500 eV and Γ. They were interpolated to 4×4×4 wavevectors, with the long-ranged forces of the Born charges. A mode's diffusivity sums its couplings to the others by the heat flux, and we gave that sum's delta function a Gaussian's standard deviation of 1.4 meV, which is four spacings of the lower half of the modes. The modes have Bose–Einstein statistics, and the structure is frozen at every temperature. Anharmonicity, the long free paths of sound waves, any electrons' heat and a film's interfaces are left out.", "known_error": "It usually reads low, and it failed its check on films. For about 55 bulk oxide glasses at room temperature, it gave a median 0.8 of the measured value, and 0.65 to 1.1 for eight in ten. About a quarter of those were measured as diffusivities, which we multiplied by our own heat capacities. For 19 oxide and nitride films the median was 0.8 too, but that range was 0.5 to 1.6, and it predicted the changes between one laboratory's films no better than assuming none. In–Zn and In–Ga–Zn oxides read 0.45 to 0.75, and no oxide of Hf or Zr could be checked. Other temperatures are nearly unchecked, and the cold values can be much lower still, as Si₃N₄'s was at 100 K.", "at_300_k_w_per_m_k": 0.702, "along_x_y_and_z_at_300_k_w_per_m_k": [0.704, 0.683, 0.721], "by_temperature_w_per_m_k": {"100 K": 0.365, "150 K": 0.496, "200 K": 0.587, "250 K": 0.653, "300 K": 0.702, "400 K": 0.771, "500 K": 0.815, "600 K": 0.844}}, "dielectric_response": {"method": "Perturbation theory in r²SCAN+rVV10 by our DFT code, on a shifted 2×2×2 mesh, with the ions' part from the harmonic modes at Γ. One soft mode can dominate that part in a cell.", "known_error": "These weren't themselves checked against measurements. In 356 oxide cells both constants were a median 2% above those of a method in VASP, whose static constant erred by about 25% against measured oxides. That one was 1.6 to 1.8 times too high for five of nine films with much La or Zr, and only 0.4 to 0.6 of the four highest measured constants, those of Nb₂O₅, SrTa₂O₆, LaLuO₃ and a bismuth borate.", "electronic_dielectric_constant": 2.6, "static_dielectric_constant": 7.29, "mean_born_charges_e": {"La": 3.82, "O": -1.8, "Si": 3.26}}, "run_times": ["r²SCAN+rVV10 relaxation, perturbation theory with a field and Allen–Feldman sums in our DFT code (101 atoms): 434 s on 16 vCPUs (AMD EPYC)."]}